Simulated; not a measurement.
{"series": "Crystals of Hf with 2 ligands bound by 1 Se, 2 ligands bound by 5 C", "what_changes": "the ligands, or the crystal's form", "about": "These values are gathered from the members' own records, and the series may have further members that aren't given here. A pair of members is compared in the methods that have both. The methods disagree on it if two put it in opposite orders, each by more than any stated margin, and it's otherwise too close to tell if one is within that margin. Signs are counted likewise. A percentage is null where the mean size is within the margin. Agreement between methods doesn't show that they're right.", "quantities": [{"quantity": "the static energy of sublimation, in kJ/mol", "methods_and_checks": ["Plane-wave PAW DFT in VASP 6.6.1, at 520 eV, without spin–orbit coupling. rev-vdW-DF2 relaxed the crystal, with its cell and in its starting symmetry unless a mode at Γ proved clearly unstable, and the free molecule. r²SCAN-D4, r²SCAN+rVV10 and, in all but the dearest crystals, PBE0-D4 are single points on those structures. The compound is taken to stay this crystal and to evaporate whole: melting, other crystal forms, the loss of a ligand and decomposition weren't calculated, so a value doesn't show that it can be sublimed. In a check against measurements, rev-vdW-DF2 met our marks for enthalpies and temperatures, but missed our mark for changes between like compounds. They're mostly halides, carbonyls, cyclopentadienyls and β-diketonates, with no amide or alkoxide. Some vibrations, single points and gases' shapes were redone after its first scores. On 69 measured crystals the enthalpy's mean error was 13% in rev-vdW-DF2, 13% in r²SCAN-D4, 19% in r²SCAN+rVV10 and 11% in PBE0-D4, with biases of +8%, +3%, +17% and +3%. Part of that is the measurements', as two of one compound differ by 13% on average, in the 39 that have several. In rev-vdW-DF2 the change between 92 like pairs was off by 14 kJ/mol (81% of its mean size), with the right sign in 40 of the 53 changes of 10 kJ/mol or more. On 29, the kelvins at which a measured pressure is reached were off by 8%, 12%, 8% and 12%, in that order of methods, and the pressures by a mean 1.0, 1.6, 1.0 and 1.7 powers of ten. For the 16 metal-organics, hypothetical packings included, log10 of the calculated pressure over the measured one averaged +1.2, +1.9, +0.1 and +2.4, and 9 M(acac)3's entropies of sublimation were 12 to 20% too high, which r²SCAN+rVV10's high enthalpies offset. Hypothetical packings were off by 24% in 25 enthalpies and 15% in 6 temperatures, in rev-vdW-DF2. The worst temperature, ZrBr4's, was off by -44%."], "members": [{"member": "Hf(C5H5)2(CH3Se)2 (C5H5 is c1cc[cH-]c1; CH3Se is C[Se-]) in P4_12_12, COD 4001226", "rev-vdW-DF2": 127.5, "r²SCAN-D4": 110.8, "r²SCAN+rVV10": 128.7, "PBE0-D4": 115.6}, {"member": "Hf(C4H9Se)2(C5H5)2 (C4H9Se is CC(C)(C)[Se-]; C5H5 is c1cc[cH-]c1) in P4_12_12, hypothetical, packed as its analogue in COD 4001229", "rev-vdW-DF2": 141.6, "r²SCAN-D4": 121.5, "r²SCAN+rVV10": 143.0, "PBE0-D4": 123.4}], "agreement": {"margin": 2.0, "all methods": {"on_each_member's_sign": {"agree": 2, "disagree": 0}, "on_each_pair's_order": {"agree": 1, "disagree": 0}}, "r²SCAN-D4 against rev-vdW-DF2": {"on_each_member's_sign": {"agree": 2, "disagree": 0}, "on_each_pair's_order": {"agree": 1, "disagree": 0}, "mean_difference": -18.4, "mean_absolute_difference_as_percent_of_the_mean_size": 13.7, "mean_absolute_difference_in_changes_between_members_as_percent_of_their_mean_size": 24.1}, "r²SCAN+rVV10 against rev-vdW-DF2": {"on_each_member's_sign": {"agree": 2, "disagree": 0}, "on_each_pair's_order": {"agree": 1, "disagree": 0}, "mean_difference": 1.3, "mean_absolute_difference_as_percent_of_the_mean_size": 1.0, "mean_absolute_difference_in_changes_between_members_as_percent_of_their_mean_size": 1.4}, "PBE0-D4 against rev-vdW-DF2": {"on_each_member's_sign": {"agree": 2, "disagree": 0}, "on_each_pair's_order": {"agree": 1, "disagree": 0}, "mean_difference": -15.0, "mean_absolute_difference_as_percent_of_the_mean_size": 11.2, "mean_absolute_difference_in_changes_between_members_as_percent_of_their_mean_size": 44.7}}}, {"quantity": "the temperature at which the crystal's vapour pressure is 133 Pa, in K", "methods_and_checks": ["Plane-wave PAW DFT in VASP 6.6.1, at 520 eV, without spin–orbit coupling. rev-vdW-DF2 relaxed the crystal, with its cell and in its starting symmetry unless a mode at Γ proved clearly unstable, and the free molecule. r²SCAN-D4, r²SCAN+rVV10 and, in all but the dearest crystals, PBE0-D4 are single points on those structures. The compound is taken to stay this crystal and to evaporate whole: melting, other crystal forms, the loss of a ligand and decomposition weren't calculated, so a value doesn't show that it can be sublimed. Every method shares rev-vdW-DF2's harmonic vibrations. The crystal has no thermal expansion or disorder, which overstates the entropy of sublimation and the pressure. The gas is ideal, with one conformer and any mirror image. Above its melting point the real pressure is the liquid's, which is lower. In a check against measurements, rev-vdW-DF2 met our marks for enthalpies and temperatures, but missed our mark for changes between like compounds. They're mostly halides, carbonyls, cyclopentadienyls and β-diketonates, with no amide or alkoxide. Some vibrations, single points and gases' shapes were redone after its first scores. On 69 measured crystals the enthalpy's mean error was 13% in rev-vdW-DF2, 13% in r²SCAN-D4, 19% in r²SCAN+rVV10 and 11% in PBE0-D4, with biases of +8%, +3%, +17% and +3%. Part of that is the measurements', as two of one compound differ by 13% on average, in the 39 that have several. In rev-vdW-DF2 the change between 92 like pairs was off by 14 kJ/mol (81% of its mean size), with the right sign in 40 of the 53 changes of 10 kJ/mol or more. On 29, the kelvins at which a measured pressure is reached were off by 8%, 12%, 8% and 12%, in that order of methods, and the pressures by a mean 1.0, 1.6, 1.0 and 1.7 powers of ten. For the 16 metal-organics, hypothetical packings included, log10 of the calculated pressure over the measured one averaged +1.2, +1.9, +0.1 and +2.4, and 9 M(acac)3's entropies of sublimation were 12 to 20% too high, which r²SCAN+rVV10's high enthalpies offset. Hypothetical packings were off by 24% in 25 enthalpies and 15% in 6 temperatures, in rev-vdW-DF2. The worst temperature, ZrBr4's, was off by -44%."], "members": [{"member": "Hf(C5H5)2(CH3Se)2 (C5H5 is c1cc[cH-]c1; CH3Se is C[Se-]) in P4_12_12, COD 4001226", "rev-vdW-DF2": 470.0, "r²SCAN-D4": 405.0, "r²SCAN+rVV10": 475.0, "PBE0-D4": 424.0}, {"member": "Hf(C4H9Se)2(C5H5)2 (C4H9Se is CC(C)(C)[Se-]; C5H5 is c1cc[cH-]c1) in P4_12_12, hypothetical, packed as its analogue in COD 4001229", "rev-vdW-DF2": 467.0, "r²SCAN-D4": 397.0, "r²SCAN+rVV10": 471.0, "PBE0-D4": 403.0}], "agreement": {"margin": 5.0, "all methods": {"on_each_member's_sign": {"agree": 2, "disagree": 0}, "on_each_pair's_order": {"agree": 0, "disagree": 0, "too_close_to_tell": 1}}, "r²SCAN-D4 against rev-vdW-DF2": {"on_each_member's_sign": {"agree": 2, "disagree": 0}, "on_each_pair's_order": {"agree": 0, "disagree": 0, "too_close_to_tell": 1}, "mean_difference": -67.5, "mean_absolute_difference_as_percent_of_the_mean_size": 14.4, "mean_absolute_difference_in_changes_between_members_as_percent_of_their_mean_size": null}, "r²SCAN+rVV10 against rev-vdW-DF2": {"on_each_member's_sign": {"agree": 2, "disagree": 0}, "on_each_pair's_order": {"agree": 0, "disagree": 0, "too_close_to_tell": 1}, "mean_difference": 4.5, "mean_absolute_difference_as_percent_of_the_mean_size": 1.0, "mean_absolute_difference_in_changes_between_members_as_percent_of_their_mean_size": null}, "PBE0-D4 against rev-vdW-DF2": {"on_each_member's_sign": {"agree": 2, "disagree": 0}, "on_each_pair's_order": {"agree": 0, "disagree": 0, "too_close_to_tell": 1}, "mean_difference": -55.0, "mean_absolute_difference_as_percent_of_the_mean_size": 11.7, "mean_absolute_difference_in_changes_between_members_as_percent_of_their_mean_size": null}}}]}